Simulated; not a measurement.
{"formula": "BaLaNpO6", "space_group": "P-31c", "property": "relaxed structure and formation energy", "method": {"name": "r²SCAN", "program": "dft", "known_error": "On compounds of Pa to Cm in our tests, with or without rVV10, it missed over 50 measured formation enthalpies by 0.07 to 0.08 eV per atom and 147 volumes by 2.2% on average."}, "notes": ["A learned potential took the relaxation's first steps, and DFT finished it. No distortion of lower symmetry was looked for, except any that an order of spins or orbitals brings, so the crystal may be unstable against one.", "The values with spin–orbit coupling rest on a further run, with no atom moved. All the others leave it out. With Pa to Cm we haven't tested the coupling's effect on the formation energy against measurement, and it can differ much between functionals and between programs.", "The hull is built from a list of measured and predicted phases of these elements, in the same method. Most of those were relaxed by a learned potential and then loosely by DFT, which in a few left the potential's cell as it was.", "In our tests the cohesive energies of Th to Cm missed by up to 1 eV per atom.", "The formation energy is relative to bcc Ba, double hcp La, α-Np and O₂ molecules.", "Our list of phases has no other structure of this formula, so none was compared.", "Neptunium has no stable isotope, so this crystal is radioactive.", "Where empty 5f levels set the gap, that in r²SCAN can be far narrower than a hybrid functional's, and we haven't tested it against measurement.", "With spin–orbit coupling a gap in r²SCAN is usually too narrow, so it needn't be nearer the real one than the gap without."], "structure": {"cell": {"a": 6.127, "c": 10.196}, "sites": [["Ba", "2b", 0, 0, 0], ["La", "2c", "1/3", "2/3", 0.25], ["Np", "2d", "2/3", "1/3", 0.25], ["O", "12i", 0.0468, 0.3969, 0.6447]], "relaxed_in": "r²SCAN", "before_relaxation": {"source": "a calculated one from the Alexandria database", "space_group": "P-31c", "cell": {"a": 6.138, "c": 10.509}, "sites": [["Ba", "2b", 0, 0, 0], ["La", "2c", "1/3", "2/3", 0.25], ["Np", "2d", "2/3", "1/3", 0.25], ["O", "12i", 0.0449, 0.3964, 0.6466]]}}, "values": {"formation_energy_eV_per_atom": -3.137, "energy_above_hull_meV_per_atom": 102, "cohesive_energy_eV_per_atom": 6.18, "band_gap_eV": 1.46, "gap_is_direct": false, "least_direct_gap_eV": 1.48, "density_g_per_cm3": 6.1, "volume_Å3_per_atom": 18.41, "magnetic_order": "none", "formation_energy_with_spin_orbit_eV_per_atom": -3.182, "band_gap_with_spin_orbit_eV": 1.16, "least_direct_gap_with_spin_orbit_eV": 1.19, "dimensions_of_bonding": 3, "is_polar": false, "nearest_neighbours_Å": {"Np–O": 2.02, "La–O": 2.41, "Ba–O": 2.73}, "neighbours": {"Ba": "6 O at 2.73 Å [BaO₆ octahedron, angles 86 to 94°]", "La": "6 O at 2.41 Å", "Np": "6 O at 2.02 Å [NpO₆ octahedron, angles 82 to 94°]", "O": "1 Np at 2.02 Å, 1 La at 2.41 Å and 1 Ba at 2.73 Å"}, "shortest_distances_of_other_pairs_Å": {"La–Np": 3.54}, "lowest_mixture_of_other_formulas": [{"formula": "BaNpO4", "space_group": "Pbcm", "share_of_atoms": 0.444, "formation_energy_eV_per_atom": -3.286, "structure_is_from": "the Materials Project"}, {"formula": "La6NpO12", "space_group": "R-3", "share_of_atoms": 0.352, "formation_energy_eV_per_atom": -3.68, "structure_is_by_analogy": true}, {"formula": "Ba2NpO5", "space_group": "C2/c", "share_of_atoms": 0.148, "formation_energy_eV_per_atom": -3.254, "structure_is_from": "Alexandria"}, {"formula": "O2", "space_group": "C2/m", "share_of_atoms": 0.056, "formation_energy_eV_per_atom": -0.028, "structure_is_from": "the Materials Project"}], "energy_above_that_mixture_meV_per_atom": 102}, "notes_on_the_results": {"notes": ["Through its 6 O, Ba shares corners with 6 La and 6 Np. Through its 6 O, La shares edges with 3 Np, and corners with 6 Ba. Through its 6 O, Np shares edges with 3 La, and corners with 6 Ba.", "No moments survive from a start with parallel spins.", "The band gap is indirect, from M to Γ. The least direct gap lies at M."]}, "run_times": {"relaxation_and_ground_state": ["The learned potential PET-OMat, first guess at the structure, which DFT may not use (18 atoms): 7 s on 4 vCPUs (Intel Xeon).", "r²SCAN single point, 3 runs (18 atoms): from 16 s (32 k-points) to 52 s (48 k-points, spin-polarised) on 4 vCPUs (Intel Xeon), summing to 1.7 min.", "r²SCAN single point (18 atoms, 48 k-points, spin-polarised): 35 s on 16 vCPUs (AMD EPYC).", "r²SCAN relaxation (18 atoms, 48 k-points, 6 steps): 28 s on 16 vCPUs (Intel Xeon).", "r²SCAN single point with band energies (18 atoms, 48 k-points, bands at 38 k-points): 6 s on 16 vCPUs (AMD EPYC).", "r²SCAN single point with band energies, 2 runs (18 atoms, 48 k-points): 25 s (bands at 12 k-points) and 30 s (bands at 22 k-points) on 4 vCPUs (Intel Xeon).", "r²SCAN+SOC single point with band energies, 2 runs (18 atoms, 32 k-points): 37 s (bands at 9 k-points) and 3.6 min (with a search for the band edges over many further k-points) on 16 vCPUs (AMD EPYC).", "Together these used 97 vCPU-minutes."]}}